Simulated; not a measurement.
{"formula": "LiCaN", "space_group": "Pnma", "property": "lattice thermal conductivity", "of": {"temperature_K": 600}, "method": {"name": "the phonons' Boltzmann equation with three-phonon, four-phonon and isotope scattering, and wave-like tunnelling between branches, on forces from r²SCAN", "program": "The DFT code, phono3py 4.13 and FourPhonon 1.3, with our own scripts for the force constants", "known_error": "In our test of r²SCAN near 300 K on 7 crystals with such strongly damped phonons, it was typically a factor of 1.4 from the measured value, and mostly too low."}, "notes": ["The crystal is taken as perfectly ordered, and any mixing of its elements on one kind of site, as in a solid solution, would usually lower the conductivity, and greatly if their masses differ widely.", "The conductivity is a mean over directions, for the perfect lattice as it is at 0 K, whether or not that survives to this temperature.", "The force constants were fitted to the forces in 118 randomly displaced supercells, with Born charges found by perturbation theory with r²SCAN.", "The strongest bonds set the cubic forces' share, which says little of a loosely held atom.", "The carriers' medians are weighted by the heat that each mode carries, and that of the free path needn't be the product of the other two. These medians follow whichever modes still carry the heat, so more scattering can raise them.", "Branches are counted from the lowest at each wavevector.", "The phonons' mesh has 819 wavevectors, and a listed mode's share of the heat is that of all its equivalent wavevectors together. The modes nearest Γ also stand for the longer waves that the mesh misses, so their shares, and those of the lowest frequencies, depend on the mesh.", "Tunnelling between branches is in the conductivity, and is left out of the shares of the heat and of the medians.", "Wavevectors q are in the reciprocal axes of the conventional cell.", "The remaining notes are on the crystal's structure and ground state.", "The gap in r²SCAN is typically 20 to 30% too narrow, by our tests."], "caution": "Some of these results are doubtful; see the notes after them.", "structure": {"cell": {"a": 8.453, "b": 3.643, "c": 5.507}, "sites": [["Li", "4c", 0.047, 0.25, 0.074], ["Ca", "4c", 0.156, 0.25, 0.5255], ["N", "4c", 0.4075, 0.25, 0.7393]], "relaxed_in": "r²SCAN", "starting_structure": "a calculated one from the Materials Project"}, "values": {"conductivity_W_per_m_K": 4.4, "conductivity_by_axis_W_per_m_K": {"a": 4.0, "b": 5.8, "c": 3.4}, "isotopically_pure_conductivity_W_per_m_K": 4.4, "conductivity_in_100_nm_grains_W_per_m_K": 3.7, "conductivity_by_axis_within_one_100_nm_grain_W_per_m_K": {"a": 3.3, "b": 5.1, "c": 2.9}, "frequency_below_which_heat_is_carried_in_100_nm_grains_cm-1": {"50%": 120, "90%": 312}, "percent_of_heat_by_the_lowest_three_branches_in_100_nm_grains": 61, "lattice_thermal_diffusivity_mm2_per_s": 1.6, "isochoric_heat_capacity_MJ_per_m3_K": 2.75, "heat_carriers": {"median_free_path_nm": 9.6, "median_speed_km_per_s": 3.9, "median_lifetime_ps": 2.2, "percent_of_heat_capacity_that_carries_half_the_heat": 1.7}, "frequency_below_which_heat_is_carried_cm-1": {"50%": 106, "90%": 286}, "percent_of_heat_by_frequency_cm-1": {"0 to 50": 19, "50 to 100": 28, "100 to 150": 24, "150 to 200": 12, "200 to 250": 5, "250 to 300": 3, "300 to 350": 2, "350 to 400": 3, "over 400": 4}, "percent_of_heat_by_branch": {"1": 29, "2": 17, "3": 21, "4": 5, "5": 5, "6": 2, "7 to 36": 22}, "modes_that_carry_the_most_heat": [{"branch": 1, "at": "q = (1/7, 0, 0)", "equivalent_wavevectors": 2, "frequency_cm-1": 23, "speed_km_per_s": 4.1, "lifetime_ps": 65, "percent_of_heat": 2.6}, {"branch": 1, "at": "q = (0, 1/13, 0)", "equivalent_wavevectors": 2, "frequency_cm-1": 29, "speed_km_per_s": 4.2, "lifetime_ps": 41, "percent_of_heat": 2.3}, {"branch": 3, "at": "q = (1/7, 1/13, 0)", "equivalent_wavevectors": 4, "frequency_cm-1": 67, "speed_km_per_s": 7.3, "lifetime_ps": 7.2, "percent_of_heat": 2.0}, {"branch": 1, "at": "q = (1/7, 0, 1/9)", "equivalent_wavevectors": 4, "frequency_cm-1": 34, "speed_km_per_s": 3.8, "lifetime_ps": 24, "percent_of_heat": 1.7}, {"branch": 3, "at": "q = (0, 0, 1/9)", "equivalent_wavevectors": 2, "frequency_cm-1": 49, "speed_km_per_s": 7.2, "lifetime_ps": 10, "percent_of_heat": 1.6}, {"branch": 1, "at": "q = (1/7, 1/13, 1/9)", "equivalent_wavevectors": 8, "frequency_cm-1": 45, "speed_km_per_s": 4.1, "lifetime_ps": 11, "percent_of_heat": 1.6}, {"branch": 3, "at": "q = (1/7, 1/13, 1/9)", "equivalent_wavevectors": 8, "frequency_cm-1": 82, "speed_km_per_s": 7.0, "lifetime_ps": 3.6, "percent_of_heat": 1.6}, {"branch": 3, "at": "q = (1/7, 0, 0)", "equivalent_wavevectors": 2, "frequency_cm-1": 41, "speed_km_per_s": 7.2, "lifetime_ps": 12, "percent_of_heat": 1.5}], "heat_capacity_weighted_anharmonic_linewidth_percent_of_frequency": 4.7, "cubic_forces_at_classical_thermal_displacements_percent_of_harmonic": 23, "four_phonon_percent_of_heat_carrying_phonons_scattering": 7, "tunnelling_percent_of_conductivity": 14}, "ground_state": {"method": "r²SCAN", "program": "dft", "energy_above_hull_meV_per_atom": 0, "magnetic_order": "none"}, "notes_on_the_results": {"notes": ["The conductivity would be 8% higher without four-phonon scattering, and 1% lower in the relaxation-time approximation.", "Our own correction for the longest sound waves, which phono3py's mesh samples poorly, gives 8% of the conductivity.", "The grains' walls are taken to scatter every phonon. The conductivity in grains includes 0.60 W/(m K) of tunnelling, which was calculated again with the walls' scattering added to the modes' widths. The values by axis within one grain include tunnelling.", "Tunnelling isn't calculated again for the mean values without four-phonon scattering and with one isotope of each element, but is held at 0.59 W/(m K).", "By the fitted force constants, the lowest optical mode at Γ is 131 cm⁻¹, moving the atoms mostly along b, with 65% of its kinetic energy on Ca and 27% on N; and the lowest mode of the waves that double the cell, at q = (1/2, 0, 0), is 79 cm⁻¹, moving the atoms mostly along b, with 66% of its kinetic energy on Ca, 24% on N and 10% on Li. A mode can be low because its atoms are heavy, so these shares needn't show which atom is held most loosely.", "At 600 K its phonons are strongly damped. Heat then also shifts their frequencies, which is left out, and can change the value by a third or more.", "A separate calculation of its harmonic spectrum, by frozen waves, found no imaginary mode at its own wavevectors."]}, "run_times": {"this_property": ["Drawing of randomly displaced supercells: 2 s on 4 vCPUs (Intel Xeon).", "r²SCAN single point, 84 runs: from 7 s (60 atoms, 6 k-points) to 23 s (60 atoms, 3×3×3 k-mesh) on 16 vCPUs (AMD EPYC), summing to 16 min.", "r²SCAN single point, 38 runs: from 10 s (36 atoms, 12 k-points) to 26 s (48 atoms, 2×2×2 k-mesh) on 4 vCPUs (AMD EPYC), summing to 11 min.", "r²SCAN DFPT permittivity and Born charges with their ground state (12 atoms, 96 k-points, further k-points of its own for the field's response): 75 s on 4 vCPUs (Intel Xeon Platinum 8259CL).", "phono3py and FourPhonon, phonon Boltzmann transport with three-phonon scattering and randomly sampled four-phonon processes, after a fit of force constants to given forces (12 atoms, 819 three-phonon q-points): 4.6 min on 16 vCPUs (Intel Xeon).", "Together these used 6.2 vCPU-hours."]}}